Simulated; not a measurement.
{"formula": "CuZn2WO6", "space_group": "P1", "property": "magnetic ordering temperature, exchange couplings and magnons", "method": {"name": "r²SCAN+U (U = 3 eV on Cu and 3 eV on W) fit to collinear orders' energies, with a classical Monte Carlo", "program": "The DFT code and UppASD 6.0.2", "known_error": "Our tests had too few crystals with such spins to give its error."}, "notes": ["The couplings are from the energies of collinear orders, with the relaxed crystal held. 38 runs were made, in cells of up to 40 atoms. The k-meshes have 24 to 60 points.", "The magnons are from linear spin-wave theory without anisotropy.", "Without a U, this fit gave KCuF₃ five times its measured temperature, so with spins on Cu its temperatures may be far too high.", "The Curie–Weiss temperature is much rougher than an ordering temperature, and can have the wrong sign where couplings compete.", "A coupling's neighbours are the number of such pairs that an atom of its first site has, on average.", "With the same couplings, quantum spins S would have mean-field and Curie–Weiss temperatures (S + 1)/S times as large as these classical ones.", "With a U the couplings and magnons may still be too strong. Classical spins order too low, which can hide that in the temperature.", "The values leave out spin–orbit coupling.", "The remaining notes are on the crystal's structure and ground state.", "In our tests on ten oxides and oxychlorides of divalent Cu, the gap in r²SCAN with a U missed measured ones by 0.4 eV on average, and was from 1.0 too narrow to 0.4 too wide.", "r²SCAN+U can choose the wrong magnetic order, or give one to a crystal that really has none."], "caution": "Some of these results are doubtful; see the notes after them.", "values": {"neel_temperature_K": 8.9, "mean_field_temperature_K": 13, "curie_weiss_temperature_K": -5.2, "model_keeps_the_order": true, "magnon_bandwidth_meV": 8.7, "fastest_magnon_speed_km_per_s": 4.7, "slowest_magnon_speed_km_per_s": 0.72, "mean_spins_with_what_they_induce_μB": {"Cu": 1.0}, "chief_couplings": [{"pair": "Cu–Cu", "distance_Å": 4.94, "neighbours": 2, "spins": "opposed", "J_meV": -0.04}, {"pair": "Cu–Cu", "distance_Å": 5.34, "neighbours": 2, "spins": "parallel", "J_meV": 0.46}, {"pair": "Cu–Cu", "distance_Å": 5.64, "neighbours": 2, "spins": "parallel", "J_meV": 0.04}, {"pair": "Cu–Cu", "distance_Å": 7.28, "neighbours": 2, "spins": "opposed", "J_meV": -0.76}, {"pair": "Cu–Cu", "distance_Å": 7.28, "neighbours": 2, "spins": "opposed", "J_meV": -0.34}, {"pair": "Cu–Cu", "distance_Å": 8.73, "neighbours": 2, "spins": "opposed", "J_meV": -0.03}]}, "structure": {"cell": {"a": 4.943, "b": 5.342, "c": 5.318, "alpha": 63.91, "beta": 63.51, "gamma": 89.91}, "sites": [["Cu", "1a", 0, 0, 0], ["Zn", "1a", 0.2033, 0.6926, 0.5346], ["Zn", "1a", 0.75, 0.1418, 0.554], ["W", "1a", 0.4928, 0.497, 0.0029], ["O", "1a", 0.145, 0.2449, 0.1272], ["O", "1a", 0.2508, 0.7477, 0.1341], ["O", "1a", 0.4878, 0.3345, 0.3901], ["O", "1a", 0.5595, 0.7538, 0.5774], ["O", "1a", 0.7942, 0.3035, 0.825], ["O", "1a", 0.8842, 0.8109, 0.8151]], "relaxed_in": "r²SCAN+U (U = 3 eV on Cu and 3 eV on W)", "starting_structure": "a calculated one from the Materials Project"}, "ground_state": {"method": "r²SCAN+U", "program": "dft", "energy_above_hull_meV_per_atom": 78, "magnetic_order": "antiferromagnetic"}, "notes_on_the_results": {"notes": ["They are fitted to E = −Σ J e·e over pairs of unit vectors, so a positive J favours parallel spins. There are 15 couplings, out to 9.1 Å, which take in those of longer bonds. Of the couplings, 9 are too small to tell from none, and taken as none. The fit misses the energies by 0.04 meV per spin, where those energies span 3.2 meV per spin. So large a misfit could hide weak couplings that matter, so the results are rough.", "All of one atom's couplings add up to: Cu +3.34 meV. In such a sum each counts as positive where it favours this order. In the model, parallel spins lie 2.3 meV per spin above this order, with the structure held.", "In the model this order is stable against every small turn, so no spiral, canting or other order lies lower.", "In one direction its order has next to no stiffness, since its layers or chains are hardly coupled or since couplings cancel, and a lone layer or chain of such spins never quite orders. So the Monte Carlo's figure is only an estimate: the temperature at which the order spreads across the finite sample that was simulated, or across one of its layers. Whether and where the real crystal orders would depend on its anisotropy and on quantum fluctuations, which are left out."]}, "run_times": {"this_property": ["r²SCAN+U single point, 38 runs (spin-polarised): from 15 s (20 atoms, 48 k-points) to 55 s (40 atoms, 36 k-points) on 16 vCPUs (AMD EPYC), summing to 19 min.", "UppASD, classical Heisenberg Monte Carlo temperature scan with the model's ground state and spin waves (2 spins and 12 couplings per cell, supercells of some thousands of spins): 22 s on 16 vCPUs (AMD EPYC).", "Together these used 5.2 vCPU-hours."]}}